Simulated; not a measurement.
{"material": "amorphous Ge₂Sm₂O₇ on GaN", "family": "amorphous insulators on GaN and silicon carbide", "design": {"channel": "GaN", "host": "Sm", "guest": "Ge", "share": 0.5, "nitrogen": 0}, "what": "one periodic stack of amorphous Ge₂Sm₂O₇ and GaN(0001), with two interfaces", "formula": "Ga120Sm20Ge20H18N120O79", "method": "Quenched from the melt with the learned potential PET-MAD, and partly relaxed in r²SCAN (our DFT code) with the channel's inner planes held. The barriers use this stack's line-up, HSE06 edges for the channel, and dielectric-dependent PBE0 edges for the vibrating glass. The channel is two mirrored halves, whose backs are capped with hydrogen and face each other across a gap.", "check_against_measurements": {"summary": "Barriers for holes were compared with 18 photoemission values from three groups, mostly of simple oxides on GaN. A change of insulator within one group's values was 0.63 eV off, against 1.03 eV for predicting no change, but among the metal oxides alone it was hardly better than predicting no change. Barriers for electrons failed the same check (1.6 eV off, no better than no change), and oxynitrides, the interface's own dipole and the other properties are unchecked.", "properties": {"barrier for holes": {"bar": "missed, with an error in a change of 0.63 eV, where 0.5 was allowed and predicting no change gives 1.03", "least_change_taken_as_resolved": "0.65 eV"}}, "failed": {"barrier for electrons": "an error in a change of 1.63 eV, against a bar of 0.50 and 1.60 for predicting no change"}}, "known_limit": "Against 12 measured cases on GaN and SiC, ten of this method's conduction edges were within about 0.8 eV, as often high as low. MgO's was about 3 eV too low, and that of an oxide of Al and Ti 1.5 eV too high. So a change in the barrier for electrons between insulators was no better than predicting none. Where our DFT code holds a lanthanide's 4f shell in the core, it uses pslibrary's PAW files with an added f projector. That projector was set by agreement with VASP, so a repeat in VASP isn't wholly independent.", "caveats": ["The learned potential treated Sm as Y. DFT has Sm with its 4f shell in the core, so the edges leave out any 4f levels.", "By our own rule, a cell is partly crystallised if its cations' strongest Bragg peak is over half a perfect crystal's. Glassy ones have 0.15 to 0.4 of it, and some lie between.", "The hybrid's gaps of these glasses can miss those of real films by about 2 eV either way. Silica's is 9.9 eV against a measured 8.9 (Afanas'ev and Stesmans, 2000), and MgO's barriers on GaN are 2.3 eV for holes and 0.1 for electrons, against a measured 1.2 and 2.8 (Supardan and colleagues, 2019)."], "quench_ps": 13.8, "partly_crystallised": false, "strongest_bragg_peak_of_the_cations": 0.182, "barriers_ev": {"electrons": 2.23, "holes": 0.4}, "r2scan_gap_at_one_k_point_ev": 1.961, "largest_force_left_ev_angstrom": 0.517, "structure_from_learned_potential": {"lattice_angstrom": [[9.567, 5.524, 0.0], [-9.567, 5.524, 0.0], [0.0, 0.0, 46.247]], "sites_fractional": [["Ga", 0.9987, 0.4977, 0.6067], ["Ga", 0.1692, 0.8333, 0.6062], ["Ga", 0.0059, 0.0008, 0.6087], ["Ga", 0.1667, 0.3303, 0.6044], ["Ga", 0.3296, 0.6657, 0.6048], ["Ga", 0.3333, 0.1686, 0.6062], ["Ga", 0.5005, 0.5015, 0.6059], ["Ga", 0.6678, 0.8358, 0.6056], ["Ga", 0.4962, 0.999, 0.6087], ["Ga", 0.6672, 0.3317, 0.6076], ["Ga", 0.8384, 0.6683, 0.6032], ["Ga", 0.8326, 0.1643, 0.6063], ["N", 0.1623, 0.664, 0.5919], ["N", 0.3346, 0.0022, 0.593], ["N", 0.1665, 0.1634, 0.5918], ["N", 0.3345, 0.5009, 0.5924], ["N", 0.5, 0.8349, 0.5935], ["N", 0.5026, 0.3352, 0.5937], ["N", 0.6677, 0.6683, 0.5922], ["N", 0.8381, 0.0, 0.5939], ["N", 0.6633, 0.1631, 0.5934], ["N", 0.8313, 0.4971, 0.5925], ["N", 0.005, 0.837, 0.5926], ["N", 0.9991, 0.3312, 0.5926], ["Ga", 0.1654, 0.6661, 0.5501], ["Ga", 0.334, 0.0004, 0.5507], ["Ga", 0.1663, 0.1654, 0.5501], ["Ga", 0.3336, 0.5002, 0.5501], ["Ga", 0.5002, 0.8343, 0.5507], ["Ga", 0.5007, 0.3335, 0.5508], ["Ga", 0.6664, 0.6669, 0.5501], ["Ga", 0.835, 0.0004, 0.5509], ["Ga", 0.6656, 0.1658, 0.551], ["Ga", 0.8329, 0.4988, 0.5503], ["Ga", 0.0016, 0.8351, 0.5503], ["Ga", 0.9997, 0.3332, 0.5504], ["N", 0.0, 0.5, 0.5367], ["N", 0.1667, 0.8333, 0.5367], ["N", 0.0, 0.0, 0.5367], ["N", 0.1667, 0.3333, 0.5367], ["N", 0.3333, 0.6667, 0.5367], ["N", 0.3333, 0.1667, 0.5367], ["N", 0.5, 0.5, 0.5367], ["N", 0.6667, 0.8333, 0.5367], ["N", 0.5, 0.0, 0.5367], ["N", 0.6667, 0.3333, 0.5367], ["N", 0.8333, 0.6667, 0.5367], ["N", 0.8333, 0.1667, 0.5367], ["Ga", 0.0, 0.5, 0.4944], ["Ga", 0.1667, 0.8333, 0.4944], ["Ga", 0.0, 0.0, 0.4944], ["Ga", 0.1667, 0.3333, 0.4944], ["Ga", 0.3333, 0.6667, 0.4944], ["Ga", 0.3333, 0.1667, 0.4944], ["Ga", 0.5, 0.5, 0.4944], ["Ga", 0.6667, 0.8333, 0.4944], ["Ga", 0.5, 0.0, 0.4944], ["Ga", 0.6667, 0.3333, 0.4944], ["Ga", 0.8333, 0.6667, 0.4944], ["Ga", 0.8333, 0.1667, 0.4944], ["N", 0.1667, 0.6667, 0.4805], ["N", 0.3333, 1.0, 0.4805], ["N", 0.1667, 0.1667, 0.4805], ["N", 0.3333, 0.5, 0.4805], ["N", 0.5, 0.8333, 0.4805], ["N", 0.5, 0.3333, 0.4805], ["N", 0.6667, 0.6667, 0.4805], ["N", 0.8333, 1.0, 0.4805], ["N", 0.6667, 0.1667, 0.4805], ["N", 0.8333, 0.5, 0.4805], ["N", 0.0, 0.8333, 0.4805], ["N", 1.0, 0.3333, 0.4805], ["Ga", 0.1667, 0.6667, 0.4382], ["Ga", 0.3333, 1.0, 0.4382], ["Ga", 0.1667, 0.1667, 0.4382], ["Ga", 0.3333, 0.5, 0.4382], ["Ga", 0.5, 0.8333, 0.4382], ["Ga", 0.5, 0.3333, 0.4382], ["Ga", 0.6667, 0.6667, 0.4382], ["Ga", 0.8333, 1.0, 0.4382], ["Ga", 0.6667, 0.1667, 0.4382], ["Ga", 0.8333, 0.5, 0.4382], ["Ga", 0.0, 0.8333, 0.4382], ["Ga", 1.0, 0.3333, 0.4382], ["N", 0.0, 0.5, 0.4244], ["N", 0.1667, 0.8333, 0.4244], ["N", 0.0, 0.0, 0.4244], ["N", 0.1667, 0.3333, 0.4244], ["N", 0.3333, 0.6667, 0.4244], ["N", 0.3333, 0.1667, 0.4244], ["N", 0.5, 0.5, 0.4244], ["N", 0.6667, 0.8333, 0.4244], ["N", 0.5, 0.0, 0.4244], ["N", 0.6667, 0.3333, 0.4244], ["N", 0.8333, 0.6667, 0.4244], ["N", 0.8333, 0.1667, 0.4244], ["Ga", 0.0, 0.5, 0.3821], ["Ga", 0.1667, 0.8333, 0.3821], ["Ga", 0.0, 0.0, 0.3821], ["Ga", 0.1667, 0.3333, 0.3821], ["Ga", 0.3333, 0.6667, 0.3821], ["Ga", 0.3333, 0.1667, 0.3821], ["Ga", 0.5, 0.5, 0.3821], ["Ga", 0.6667, 0.8333, 0.3821], ["Ga", 0.5, 0.0, 0.3821], ["Ga", 0.6667, 0.3333, 0.3821], ["Ga", 0.8333, 0.6667, 0.3821], ["Ga", 0.8333, 0.1667, 0.3821], ["N", 0.1667, 0.6667, 0.3682], ["N", 0.3333, 1.0, 0.3682], ["N", 0.1667, 0.1667, 0.3682], ["N", 0.3333, 0.5, 0.3682], ["N", 0.5, 0.8333, 0.3682], ["N", 0.5, 0.3333, 0.3682], ["N", 0.6667, 0.6667, 0.3682], ["N", 0.8333, 1.0, 0.3682], ["N", 0.6667, 0.1667, 0.3682], ["N", 0.8333, 0.5, 0.3682], ["N", 0.0, 0.8333, 0.3682], ["N", 1.0, 0.3333, 0.3682], ["H", 0.3333, 1.0, 0.3462], ["H", 0.1667, 0.1667, 0.3462], ["H", 0.3333, 0.5, 0.3462], ["H", 0.5, 0.8333, 0.3462], ["H", 0.6667, 0.6667, 0.3462], ["H", 0.6667, 0.1667, 0.3462], ["H", 0.8333, 0.5, 0.3462], ["H", 0.0, 0.8333, 0.3462], ["H", 1.0, 0.3333, 0.3462], ["Ga", 0.9949, 0.5002, 0.0012], ["Ga", 0.1605, 0.8369, 0.9997], ["Ga", 0.0005, 0.002, 0.0005], ["Ga", 0.1747, 0.3382, 0.9999], ["Ga", 0.3337, 0.6704, 0.9998], ["Ga", 0.333, 0.1687, 0.9993], ["Ga", 0.5002, 0.5082, 0.0004], ["Ga", 0.6666, 0.8407, 0.0039], ["Ga", 0.5013, 0.0072, 0.9969], ["Ga", 0.6672, 0.3368, 1.0], ["Ga", 0.8294, 0.6701, 0.0], ["Ga", 0.8368, 0.1694, 0.0018], ["N", 0.1641, 0.6699, 0.0124], ["N", 0.3333, 0.0013, 0.0127], ["N", 0.1693, 0.1697, 0.014], ["N", 0.3347, 0.5064, 0.0146], ["N", 0.496, 0.8401, 0.0134], ["N", 0.4989, 0.3374, 0.0121], ["N", 0.665, 0.6709, 0.0154], ["N", 0.8374, 0.0052, 0.0152], ["N", 0.6664, 0.1681, 0.0137], ["N", 0.8307, 0.5037, 0.0143], ["N", 0.9961, 0.8342, 0.0145], ["N", 0.0058, 0.3382, 0.0138], ["Ga", 0.1665, 0.6673, 0.0556], ["Ga", 0.3339, 0.0001, 0.0555], ["Ga", 0.1673, 0.1671, 0.0561], ["Ga", 0.3336, 0.5008, 0.0564], ["Ga", 0.4986, 0.8346, 0.056], ["Ga", 0.4997, 0.3338, 0.0555], ["Ga", 0.6667, 0.6666, 0.0568], ["Ga", 0.8348, 0.001, 0.057], ["Ga", 0.6659, 0.1661, 0.0559], ["Ga", 0.8328, 0.5006, 0.0563], ["Ga", 0.9993, 0.8332, 0.0563], ["Ga", 0.0015, 0.3341, 0.0562], ["N", 0.0, 0.5, 0.07], ["N", 0.1667, 0.8333, 0.07], ["N", 0.0, 0.0, 0.07], ["N", 0.1667, 0.3333, 0.07], ["N", 0.3333, 0.6667, 0.07], ["N", 0.3333, 0.1667, 0.07], ["N", 0.5, 0.5, 0.07], ["N", 0.6667, 0.8333, 0.07], ["N", 0.5, 0.0, 0.07], ["N", 0.6667, 0.3333, 0.07], ["N", 0.8333, 0.6667, 0.07], ["N", 0.8333, 0.1667, 0.07], ["Ga", 0.0, 0.5, 0.1123], ["Ga", 0.1667, 0.8333, 0.1123], ["Ga", 0.0, 0.0, 0.1123], ["Ga", 0.1667, 0.3333, 0.1123], ["Ga", 0.3333, 0.6667, 0.1123], ["Ga", 0.3333, 0.1667, 0.1123], ["Ga", 0.5, 0.5, 0.1123], ["Ga", 0.6667, 0.8333, 0.1123], ["Ga", 0.5, 0.0, 0.1123], ["Ga", 0.6667, 0.3333, 0.1123], ["Ga", 0.8333, 0.6667, 0.1123], ["Ga", 0.8333, 0.1667, 0.1123], ["N", 0.1667, 0.6667, 0.1262], ["N", 0.3333, 1.0, 0.1262], ["N", 0.1667, 0.1667, 0.1262], ["N", 0.3333, 0.5, 0.1262], ["N", 0.5, 0.8333, 0.1262], ["N", 0.5, 0.3333, 0.1262], ["N", 0.6667, 0.6667, 0.1262], ["N", 0.8333, 1.0, 0.1262], ["N", 0.6667, 0.1667, 0.1262], ["N", 0.8333, 0.5, 0.1262], ["N", 0.0, 0.8333, 0.1262], ["N", 1.0, 0.3333, 0.1262], ["Ga", 0.1667, 0.6667, 0.1685], ["Ga", 0.3333, 1.0, 0.1685], ["Ga", 0.1667, 0.1667, 0.1685], ["Ga", 0.3333, 0.5, 0.1685], ["Ga", 0.5, 0.8333, 0.1685], ["Ga", 0.5, 0.3333, 0.1685], ["Ga", 0.6667, 0.6667, 0.1685], ["Ga", 0.8333, 1.0, 0.1685], ["Ga", 0.6667, 0.1667, 0.1685], ["Ga", 0.8333, 0.5, 0.1685], ["Ga", 0.0, 0.8333, 0.1685], ["Ga", 1.0, 0.3333, 0.1685], ["N", 0.0, 0.5, 0.1823], ["N", 0.1667, 0.8333, 0.1823], ["N", 0.0, 0.0, 0.1823], ["N", 0.1667, 0.3333, 0.1823], ["N", 0.3333, 0.6667, 0.1823], ["N", 0.3333, 0.1667, 0.1823], ["N", 0.5, 0.5, 0.1823], ["N", 0.6667, 0.8333, 0.1823], ["N", 0.5, 0.0, 0.1823], ["N", 0.6667, 0.3333, 0.1823], ["N", 0.8333, 0.6667, 0.1823], ["N", 0.8333, 0.1667, 0.1823], ["Ga", 0.0, 0.5, 0.2246], ["Ga", 0.1667, 0.8333, 0.2246], ["Ga", 0.0, 0.0, 0.2246], ["Ga", 0.1667, 0.3333, 0.2246], ["Ga", 0.3333, 0.6667, 0.2246], ["Ga", 0.3333, 0.1667, 0.2246], ["Ga", 0.5, 0.5, 0.2246], ["Ga", 0.6667, 0.8333, 0.2246], ["Ga", 0.5, 0.0, 0.2246], ["Ga", 0.6667, 0.3333, 0.2246], ["Ga", 0.8333, 0.6667, 0.2246], ["Ga", 0.8333, 0.1667, 0.2246], ["N", 0.1667, 0.6667, 0.2385], ["N", 0.3333, 1.0, 0.2385], ["N", 0.1667, 0.1667, 0.2385], ["N", 0.3333, 0.5, 0.2385], ["N", 0.5, 0.8333, 0.2385], ["N", 0.5, 0.3333, 0.2385], ["N", 0.6667, 0.6667, 0.2385], ["N", 0.8333, 1.0, 0.2385], ["N", 0.6667, 0.1667, 0.2385], ["N", 0.8333, 0.5, 0.2385], ["N", 0.0, 0.8333, 0.2385], ["N", 1.0, 0.3333, 0.2385], ["H", 0.3333, 1.0, 0.2605], ["H", 0.1667, 0.1667, 0.2605], ["H", 0.3333, 0.5, 0.2605], ["H", 0.5, 0.8333, 0.2605], ["H", 0.6667, 0.6667, 0.2605], ["H", 0.6667, 0.1667, 0.2605], ["H", 0.8333, 0.5, 0.2605], ["H", 0.0, 0.8333, 0.2605], ["H", 1.0, 0.3333, 0.2605], ["Ge", 0.7919, 0.9806, 0.7405], ["O", 0.0323, 0.6891, 0.7865], ["Sm", 0.0349, 0.2279, 0.9243], ["Sm", 0.2385, 0.4377, 0.846], ["O", 0.1269, 0.6562, 0.8887], ["O", 0.6219, 0.8749, 0.7276], ["Ge", 0.3176, 0.8051, 0.6653], ["Ge", 0.0366, 0.8006, 0.8139], ["Ge", 0.603, 0.5263, 0.7128], ["O", 0.4463, 0.5273, 0.7102], ["O", 0.0174, 0.0155, 0.85], ["O", 0.5129, 0.226, 0.9053], ["O", 0.8132, 0.161, 0.6463], ["O", 0.3051, 0.6599, 0.6443], ["O", 0.5222, 0.5341, 0.6466], ["O", 0.0246, 0.0186, 0.9614], ["Sm", 0.4179, 0.8831, 0.7354], ["O", 0.8306, 0.4891, 0.8668], ["O", 0.7313, 0.671, 0.6917], ["O", 0.505, 0.5557, 0.9609], ["O", 0.1807, 0.8263, 0.6458], ["O", 0.8416, 0.691, 0.643], ["O", 0.043, 0.0113, 0.6495], ["O", 0.228, 0.3455, 0.9612], ["O", 0.2308, 0.6705, 0.7469], ["O", 0.5982, 0.3679, 0.7088], ["Sm", 0.7369, 0.2891, 0.7407], ["O", 0.8392, 0.2889, 0.697], ["Ge", 0.8206, 0.3244, 0.9464], ["O", 0.563, 0.0837, 0.709], ["O", 0.2316, 0.4125, 0.7543], ["Sm", 0.0277, 0.2736, 0.7217], ["O", 0.2814, 0.9612, 0.9154], ["Sm", 0.2294, 0.1373, 0.8705], ["O", 0.1328, 0.4872, 0.6984], ["Sm", 0.1377, 0.6496, 0.9341], ["Ge", 0.4375, 0.1021, 0.9318], ["O", 0.1866, 0.3177, 0.6431], ["Ge", 0.1825, 0.1692, 0.6642], ["O", 0.3726, 0.3524, 0.8591], ["Sm", 0.9569, 0.0372, 0.8033], ["O", 0.3419, 0.0512, 0.8506], ["O", 0.3865, 0.8801, 0.8196], ["Ge", 0.1869, 0.0242, 0.7329], ["O", 0.3273, 0.13, 0.9586], ["Ge", 0.437, 0.7535, 0.8135], ["O", 0.3176, 0.6548, 0.9594], ["O", 0.6735, 0.3225, 0.9604], ["O", 0.4402, 0.7985, 0.6897], ["Ge", 0.0923, 0.591, 0.7207], ["O", 0.6097, 0.7819, 0.8261], ["O", 0.1999, 0.7699, 0.6965], ["Ge", 0.2399, 0.2844, 0.7747], ["Ge", 0.1554, 0.9979, 0.942], ["Ge", 0.669, 0.7034, 0.9483], ["O", 0.1442, 0.2627, 0.8063], ["Ge", 0.6773, 0.666, 0.8227], ["O", 0.3229, 0.5727, 0.8014], ["Sm", 0.3855, 0.0725, 0.8032], ["O", 0.8489, 0.1845, 0.9619], ["O", 0.1312, 0.835, 0.9595], ["O", 0.1425, 0.099, 0.914], ["O", 0.3034, 0.9932, 0.7524], ["O", 0.398, 0.287, 0.7783], ["Ge", 0.3177, 0.5074, 0.9402], ["Sm", 0.4828, 0.1799, 0.6806], ["Sm", 0.0203, 0.7955, 0.6815], ["O", 0.1333, 0.972, 0.8022], ["O", 0.4866, 0.8044, 0.7757], ["Sm", 0.3258, 0.8605, 0.868], ["O", 0.7532, 0.4645, 0.7699], ["Sm", 0.6638, 0.9803, 0.6828], ["O", 0.5765, 0.5369, 0.7974], ["O", 0.0253, 0.8777, 0.7255], ["O", 0.8558, 0.0485, 0.8976], ["Sm", 0.8755, 0.7004, 0.7554], ["O", 0.8564, 0.7664, 0.8107], ["O", 0.9848, 0.435, 0.7464], ["O", 0.6917, 0.7769, 0.9148], ["O", 0.5675, 0.3001, 0.8236], ["O", 0.7983, 0.6716, 0.9609], ["O", 0.1338, 0.1351, 0.752], ["O", 0.8447, 0.1016, 0.8327], ["O", 0.1897, 0.2684, 0.694], ["Sm", 0.6764, 0.9874, 0.9252], ["O", 0.6537, 0.6036, 0.8577], ["Sm", 0.5933, 0.3786, 0.8669], ["O", 0.9624, 0.487, 0.9607], ["Ge", 0.8349, 0.3218, 0.6608], ["O", 0.9466, 0.616, 0.7151], ["O", 0.0667, 0.4996, 0.834], ["Sm", 0.456, 0.6072, 0.7585], ["O", 0.4101, 0.5448, 0.9082], ["O", 0.365, 0.6777, 0.8516], ["O", 0.8442, 0.8963, 0.765], ["O", 0.571, 0.2017, 0.7734], ["O", 0.8416, 0.1484, 0.7552], ["Ge", 0.0047, 0.5743, 0.8597], ["Ge", 0.6859, 0.6785, 0.656], ["O", 0.8327, 0.2689, 0.913], ["Sm", 0.3038, 0.4969, 0.675], ["O", 0.4682, 0.9795, 0.6496], ["Ge", 0.5925, 0.3695, 0.7886], ["O", 0.0776, 0.7568, 0.8467], ["O", 0.5119, 0.8901, 0.8941], ["O", 0.6725, 0.311, 0.6485], ["O", 0.6694, 0.8516, 0.9645], ["O", 0.8722, 0.0431, 0.706], ["O", 0.6789, 0.8299, 0.6468], ["O", 0.1488, 0.4591, 0.9241], ["O", 0.3382, 0.1893, 0.6464], ["O", 0.2484, 0.0675, 0.6959], ["Ge", 0.9313, 0.104, 0.8636], ["O", 0.0847, 0.2627, 0.875], ["Sm", 0.5431, 0.7108, 0.8794], ["Sm", 0.1102, 0.5345, 0.7853], ["O", 0.9699, 0.4734, 0.646], ["O", 0.5167, 0.0286, 0.9548], ["O", 0.6542, 0.6131, 0.7455]]}, "structure_after_r2scan": {"lattice_angstrom": [[9.567, 5.524, 0.0], [-9.567, 5.524, 0.0], [0.0, 0.0, 46.247]], "sites_fractional": [["Ga", 0.9981, 0.4954, 0.6072], ["Ga", 0.1679, 0.8309, 0.6061], ["Ga", 0.0032, 0.9981, 0.6079], ["Ga", 0.1647, 0.329, 0.6037], ["Ga", 0.3278, 0.6632, 0.6041], ["Ga", 0.3314, 0.1656, 0.6058], ["Ga", 0.4994, 0.4984, 0.6057], ["Ga", 0.667, 0.8317, 0.6055], ["Ga", 0.4959, 0.9964, 0.6086], ["Ga", 0.6668, 0.3288, 0.6078], ["Ga", 0.8374, 0.6653, 0.6035], ["Ga", 0.8318, 0.1618, 0.6056], ["N", 0.16, 0.6616, 0.5914], ["N", 0.3342, 1.0, 0.5928], ["N", 0.1653, 0.1619, 0.5914], ["N", 0.3339, 0.4985, 0.592], ["N", 0.4996, 0.8324, 0.5932], ["N", 0.5018, 0.3322, 0.5935], ["N", 0.6669, 0.665, 0.5919], ["N", 0.836, 0.9968, 0.5932], ["N", 0.6623, 0.1607, 0.593], ["N", 0.8309, 0.4947, 0.5926], ["N", 0.0033, 0.8343, 0.5924], ["N", 0.9978, 0.3299, 0.592], ["Ga", 0.1647, 0.6657, 0.5501], ["Ga", 0.3339, 0.0001, 0.5508], ["Ga", 0.1662, 0.1653, 0.55], ["Ga", 0.3337, 0.5, 0.55], ["Ga", 0.5003, 0.8343, 0.5508], ["Ga", 0.5008, 0.3331, 0.5509], ["Ga", 0.6665, 0.6665, 0.5501], ["Ga", 0.8346, 1.0, 0.5508], ["Ga", 0.6653, 0.1656, 0.551], ["Ga", 0.833, 0.4985, 0.5506], ["Ga", 0.0014, 0.8346, 0.5505], ["Ga", 0.9995, 0.3334, 0.5503], ["N", 0.0, 0.5, 0.5367], ["N", 0.1667, 0.8333, 0.5367], ["N", 0.0, 0.0, 0.5367], ["N", 0.1667, 0.3333, 0.5367], ["N", 0.3333, 0.6667, 0.5367], ["N", 0.3333, 0.1667, 0.5367], ["N", 0.5, 0.5, 0.5367], ["N", 0.6667, 0.8333, 0.5367], ["N", 0.5, 0.0, 0.5367], ["N", 0.6667, 0.3333, 0.5367], ["N", 0.8333, 0.6667, 0.5367], ["N", 0.8333, 0.1667, 0.5367], ["Ga", 0.0, 0.5, 0.4944], ["Ga", 0.1667, 0.8333, 0.4944], ["Ga", 0.0, 0.0, 0.4944], ["Ga", 0.1667, 0.3333, 0.4944], ["Ga", 0.3333, 0.6667, 0.4944], ["Ga", 0.3333, 0.1667, 0.4944], ["Ga", 0.5, 0.5, 0.4944], ["Ga", 0.6667, 0.8333, 0.4944], ["Ga", 0.5, 0.0, 0.4944], ["Ga", 0.6667, 0.3333, 0.4944], ["Ga", 0.8333, 0.6667, 0.4944], ["Ga", 0.8333, 0.1667, 0.4944], ["N", 0.1667, 0.6667, 0.4805], ["N", 0.3333, 1.0, 0.4805], ["N", 0.1667, 0.1667, 0.4805], ["N", 0.3333, 0.5, 0.4805], ["N", 0.5, 0.8333, 0.4805], ["N", 0.5, 0.3333, 0.4805], ["N", 0.6667, 0.6667, 0.4805], ["N", 0.8333, 1.0, 0.4805], ["N", 0.6667, 0.1667, 0.4805], ["N", 0.8333, 0.5, 0.4805], ["N", 0.0, 0.8333, 0.4805], ["N", 1.0, 0.3333, 0.4805], ["Ga", 0.1667, 0.6667, 0.4382], ["Ga", 0.3333, 1.0, 0.4382], ["Ga", 0.1667, 0.1667, 0.4382], ["Ga", 0.3333, 0.5, 0.4382], ["Ga", 0.5, 0.8333, 0.4382], ["Ga", 0.5, 0.3333, 0.4382], ["Ga", 0.6667, 0.6667, 0.4382], ["Ga", 0.8333, 1.0, 0.4382], ["Ga", 0.6667, 0.1667, 0.4382], ["Ga", 0.8333, 0.5, 0.4382], ["Ga", 0.0, 0.8333, 0.4382], ["Ga", 1.0, 0.3333, 0.4382], ["N", 0.0, 0.5, 0.4244], ["N", 0.1667, 0.8333, 0.4244], ["N", 0.0, 0.0, 0.4244], ["N", 0.1667, 0.3333, 0.4244], ["N", 0.3333, 0.6667, 0.4244], ["N", 0.3333, 0.1667, 0.4244], ["N", 0.5, 0.5, 0.4244], ["N", 0.6667, 0.8333, 0.4244], ["N", 0.5, 0.0, 0.4244], ["N", 0.6667, 0.3333, 0.4244], ["N", 0.8333, 0.6667, 0.4244], ["N", 0.8333, 0.1667, 0.4244], ["Ga", 0.0, 0.5, 0.3821], ["Ga", 0.1667, 0.8333, 0.3821], ["Ga", 0.0, 0.0, 0.3821], ["Ga", 0.1667, 0.3333, 0.3821], ["Ga", 0.3333, 0.6667, 0.3821], ["Ga", 0.3333, 0.1667, 0.3821], ["Ga", 0.5, 0.5, 0.3821], ["Ga", 0.6667, 0.8333, 0.3821], ["Ga", 0.5, 0.0, 0.3821], ["Ga", 0.6667, 0.3333, 0.3821], ["Ga", 0.8333, 0.6667, 0.3821], ["Ga", 0.8333, 0.1667, 0.3821], ["N", 0.1667, 0.6667, 0.3682], ["N", 0.3333, 1.0, 0.3682], ["N", 0.1667, 0.1667, 0.3682], ["N", 0.3333, 0.5, 0.3682], ["N", 0.5, 0.8333, 0.3682], ["N", 0.5, 0.3333, 0.3682], ["N", 0.6667, 0.6667, 0.3682], ["N", 0.8333, 1.0, 0.3682], ["N", 0.6667, 0.1667, 0.3682], ["N", 0.8333, 0.5, 0.3682], ["N", 0.0, 0.8333, 0.3682], ["N", 1.0, 0.3333, 0.3682], ["H", 0.3333, 1.0, 0.3462], ["H", 0.1667, 0.1667, 0.3462], ["H", 0.3333, 0.5, 0.3462], ["H", 0.5, 0.8333, 0.3462], ["H", 0.6667, 0.6667, 0.3462], ["H", 0.6667, 0.1667, 0.3462], ["H", 0.8333, 0.5, 0.3462], ["H", 0.0, 0.8333, 0.3462], ["H", 1.0, 0.3333, 0.3462], ["Ga", 0.0005, 0.5014, 0.0009], ["Ga", 0.1606, 0.8375, 0.001], ["Ga", 0.0012, 0.0029, 0.0004], ["Ga", 0.1788, 0.3391, 0.9997], ["Ga", 0.338, 0.6687, 0.0007], ["Ga", 0.3327, 0.1671, 0.9986], ["Ga", 0.504, 0.5067, 0.0002], ["Ga", 0.667, 0.8382, 0.0042], ["Ga", 0.5008, 0.0051, 0.0002], ["Ga", 0.6723, 0.3367, 0.9997], ["Ga", 0.8328, 0.67, 0.0008], ["Ga", 0.8382, 0.1697, 0.0031], ["N", 0.1684, 0.6711, 0.0127], ["N", 0.3325, 0.0019, 0.0137], ["N", 0.171, 0.1697, 0.0141], ["N", 0.339, 0.5051, 0.0151], ["N", 0.4979, 0.8383, 0.0146], ["N", 0.5016, 0.3351, 0.0116], ["N", 0.6666, 0.6692, 0.0157], ["N", 0.8376, 0.0039, 0.0154], ["N", 0.6683, 0.1687, 0.0147], ["N", 0.8358, 0.5039, 0.0144], ["N", 0.9966, 0.8359, 0.0153], ["N", 0.0096, 0.339, 0.0141], ["Ga", 0.1669, 0.6674, 0.0557], ["Ga", 0.3333, 0.0004, 0.0559], ["Ga", 0.1675, 0.1672, 0.0559], ["Ga", 0.334, 0.5004, 0.0565], ["Ga", 0.4989, 0.8341, 0.0566], ["Ga", 0.4998, 0.3333, 0.0552], ["Ga", 0.6667, 0.6662, 0.0569], ["Ga", 0.8348, 0.0007, 0.057], ["Ga", 0.6663, 0.1667, 0.0565], ["Ga", 0.8335, 0.5006, 0.0562], ["Ga", 0.9989, 0.8336, 0.0566], ["Ga", 0.0024, 0.3346, 0.0562], ["N", 0.0, 0.5, 0.07], ["N", 0.1667, 0.8333, 0.07], ["N", 0.0, 0.0, 0.07], ["N", 0.1667, 0.3333, 0.07], ["N", 0.3333, 0.6667, 0.07], ["N", 0.3333, 0.1667, 0.07], ["N", 0.5, 0.5, 0.07], ["N", 0.6667, 0.8333, 0.07], ["N", 0.5, 0.0, 0.07], ["N", 0.6667, 0.3333, 0.07], ["N", 0.8333, 0.6667, 0.07], ["N", 0.8333, 0.1667, 0.07], ["Ga", 0.0, 0.5, 0.1123], ["Ga", 0.1667, 0.8333, 0.1123], ["Ga", 0.0, 0.0, 0.1123], ["Ga", 0.1667, 0.3333, 0.1123], ["Ga", 0.3333, 0.6667, 0.1123], ["Ga", 0.3333, 0.1667, 0.1123], ["Ga", 0.5, 0.5, 0.1123], ["Ga", 0.6667, 0.8333, 0.1123], ["Ga", 0.5, 0.0, 0.1123], ["Ga", 0.6667, 0.3333, 0.1123], ["Ga", 0.8333, 0.6667, 0.1123], ["Ga", 0.8333, 0.1667, 0.1123], ["N", 0.1667, 0.6667, 0.1262], ["N", 0.3333, 1.0, 0.1262], ["N", 0.1667, 0.1667, 0.1262], ["N", 0.3333, 0.5, 0.1262], ["N", 0.5, 0.8333, 0.1262], ["N", 0.5, 0.3333, 0.1262], ["N", 0.6667, 0.6667, 0.1262], ["N", 0.8333, 1.0, 0.1262], ["N", 0.6667, 0.1667, 0.1262], ["N", 0.8333, 0.5, 0.1262], ["N", 0.0, 0.8333, 0.1262], ["N", 1.0, 0.3333, 0.1262], ["Ga", 0.1667, 0.6667, 0.1685], ["Ga", 0.3333, 1.0, 0.1685], ["Ga", 0.1667, 0.1667, 0.1685], ["Ga", 0.3333, 0.5, 0.1685], ["Ga", 0.5, 0.8333, 0.1685], ["Ga", 0.5, 0.3333, 0.1685], ["Ga", 0.6667, 0.6667, 0.1685], ["Ga", 0.8333, 1.0, 0.1685], ["Ga", 0.6667, 0.1667, 0.1685], ["Ga", 0.8333, 0.5, 0.1685], ["Ga", 0.0, 0.8333, 0.1685], ["Ga", 1.0, 0.3333, 0.1685], ["N", 0.0, 0.5, 0.1823], ["N", 0.1667, 0.8333, 0.1823], ["N", 0.0, 0.0, 0.1823], ["N", 0.1667, 0.3333, 0.1823], ["N", 0.3333, 0.6667, 0.1823], ["N", 0.3333, 0.1667, 0.1823], ["N", 0.5, 0.5, 0.1823], ["N", 0.6667, 0.8333, 0.1823], ["N", 0.5, 0.0, 0.1823], ["N", 0.6667, 0.3333, 0.1823], ["N", 0.8333, 0.6667, 0.1823], ["N", 0.8333, 0.1667, 0.1823], ["Ga", 0.0, 0.5, 0.2246], ["Ga", 0.1667, 0.8333, 0.2246], ["Ga", 0.0, 0.0, 0.2246], ["Ga", 0.1667, 0.3333, 0.2246], ["Ga", 0.3333, 0.6667, 0.2246], ["Ga", 0.3333, 0.1667, 0.2246], ["Ga", 0.5, 0.5, 0.2246], ["Ga", 0.6667, 0.8333, 0.2246], ["Ga", 0.5, 0.0, 0.2246], ["Ga", 0.6667, 0.3333, 0.2246], ["Ga", 0.8333, 0.6667, 0.2246], ["Ga", 0.8333, 0.1667, 0.2246], ["N", 0.1667, 0.6667, 0.2385], ["N", 0.3333, 1.0, 0.2385], ["N", 0.1667, 0.1667, 0.2385], ["N", 0.3333, 0.5, 0.2385], ["N", 0.5, 0.8333, 0.2385], ["N", 0.5, 0.3333, 0.2385], ["N", 0.6667, 0.6667, 0.2385], ["N", 0.8333, 1.0, 0.2385], ["N", 0.6667, 0.1667, 0.2385], ["N", 0.8333, 0.5, 0.2385], ["N", 0.0, 0.8333, 0.2385], ["N", 1.0, 0.3333, 0.2385], ["H", 0.3333, 1.0, 0.2605], ["H", 0.1667, 0.1667, 0.2605], ["H", 0.3333, 0.5, 0.2605], ["H", 0.5, 0.8333, 0.2605], ["H", 0.6667, 0.6667, 0.2605], ["H", 0.6667, 0.1667, 0.2605], ["H", 0.8333, 0.5, 0.2605], ["H", 0.0, 0.8333, 0.2605], ["H", 1.0, 0.3333, 0.2605], ["Ge", 0.7781, 0.9476, 0.7404], ["O", 0.0365, 0.6721, 0.7919], ["Sm", 0.0448, 0.2171, 0.9261], ["Sm", 0.2497, 0.4668, 0.8689], ["O", 0.126, 0.6334, 0.891], ["O", 0.6094, 0.8481, 0.7271], ["Ge", 0.3179, 0.8002, 0.6647], ["Ge", 0.0265, 0.779, 0.8181], ["Ge", 0.5962, 0.5109, 0.7136], ["O", 0.4348, 0.5015, 0.712], ["O", 0.9415, 0.9845, 0.849], ["O", 0.5389, 0.1901, 0.9097], ["O", 0.8142, 0.1547, 0.6451], ["O", 0.2928, 0.6529, 0.6426], ["O", 0.5194, 0.5263, 0.6461], ["O", 0.0283, 0.0257, 0.9613], ["Sm", 0.4006, 0.8568, 0.7354], ["O", 0.8157, 0.4688, 0.8717], ["O", 0.7195, 0.6581, 0.6922], ["O", 0.5152, 0.5497, 0.9603], ["O", 0.1816, 0.8243, 0.6452], ["O", 0.8376, 0.6807, 0.6431], ["O", 0.0351, 0.0089, 0.6482], ["O", 0.238, 0.3485, 0.9615], ["O", 0.2134, 0.6424, 0.7494], ["O", 0.6021, 0.3583, 0.709], ["Sm", 0.7217, 0.2641, 0.7422], ["O", 0.8273, 0.2633, 0.6964], ["Ge", 0.8394, 0.3298, 0.9466], ["O", 0.5519, 0.0647, 0.7104], ["O", 0.1968, 0.383, 0.7615], ["Sm", 0.0206, 0.2469, 0.7237], ["O", 0.2693, 0.9334, 0.9195], ["Sm", 0.1798, 0.1107, 0.8597], ["O", 0.12, 0.4683, 0.7005], ["Sm", 0.1712, 0.6776, 0.9355], ["Ge", 0.4267, 0.0763, 0.9341], ["O", 0.1761, 0.3162, 0.6424], ["Ge", 0.1726, 0.1692, 0.6616], ["O", 0.3453, 0.3295, 0.8705], ["Sm", 0.9289, 0.0219, 0.8013], ["O", 0.3503, 0.0613, 0.8557], ["O", 0.3997, 0.881, 0.8229], ["Ge", 0.1821, 0.0076, 0.7343], ["O", 0.3188, 0.122, 0.9578], ["Ge", 0.4409, 0.7476, 0.8151], ["O", 0.3262, 0.6435, 0.9609], ["O", 0.6937, 0.3295, 0.9606], ["O", 0.4366, 0.7724, 0.687], ["Ge", 0.071, 0.5538, 0.7255], ["O", 0.6261, 0.7872, 0.8248], ["O", 0.2177, 0.7821, 0.6968], ["Ge", 0.2354, 0.2629, 0.7773], ["Ge", 0.1451, 0.9851, 0.941], ["Ge", 0.6805, 0.7057, 0.948], ["O", 0.162, 0.2126, 0.8113], ["Ge", 0.6741, 0.6543, 0.8242], ["O", 0.3216, 0.5675, 0.8061], ["Sm", 0.378, 0.0536, 0.8051], ["O", 0.8542, 0.1847, 0.9637], ["O", 0.117, 0.8292, 0.9618], ["O", 0.1193, 0.06, 0.9101], ["O", 0.29, 0.9739, 0.7559], ["O", 0.4116, 0.3274, 0.7696], ["Ge", 0.3428, 0.5109, 0.9397], ["Sm", 0.4713, 0.1666, 0.6817], ["Sm", 0.0233, 0.79, 0.6827], ["O", 0.1264, 0.9561, 0.8114], ["O", 0.4809, 0.7922, 0.7773], ["Sm", 0.323, 0.8563, 0.8706], ["O", 0.7472, 0.445, 0.7737], ["Sm", 0.6615, 0.9695, 0.6828], ["O", 0.5749, 0.5327, 0.7984], ["O", 0.0201, 0.8621, 0.7278], ["O", 0.7666, 0.0159, 0.8857], ["Sm", 0.8734, 0.6797, 0.7583], ["O", 0.8509, 0.7433, 0.8118], ["O", 0.9645, 0.4053, 0.7492], ["O", 0.734, 0.7954, 0.9165], ["O", 0.5295, 0.2892, 0.8231], ["O", 0.8043, 0.6693, 0.9621], ["O", 0.1301, 0.1181, 0.7535], ["O", 0.8546, 0.1522, 0.826], ["O", 0.1874, 0.2563, 0.6934], ["Sm", 0.6716, 0.0011, 0.9279], ["O", 0.6383, 0.5881, 0.8589], ["Sm", 0.5599, 0.3437, 0.8693], ["O", 0.9877, 0.4884, 0.9602], ["Ge", 0.8315, 0.3113, 0.6609], ["O", 0.9472, 0.601, 0.7158], ["O", 0.0653, 0.4873, 0.8414], ["Sm", 0.4447, 0.5799, 0.7616], ["O", 0.443, 0.5744, 0.9081], ["O", 0.3927, 0.6961, 0.855], ["O", 0.8262, 0.8622, 0.7651], ["O", 0.5493, 0.1901, 0.7741], ["O", 0.8296, 0.1124, 0.7574], ["Ge", 0.989, 0.5567, 0.8641], ["Ge", 0.6829, 0.6688, 0.6563], ["O", 0.8549, 0.2647, 0.9143], ["Sm", 0.3032, 0.5005, 0.6759], ["O", 0.4686, 0.9727, 0.6492], ["Ge", 0.577, 0.3607, 0.7881], ["O", 0.0591, 0.7407, 0.8526], ["O", 0.4791, 0.8687, 0.9047], ["O", 0.6711, 0.3036, 0.6481], ["O", 0.6642, 0.8428, 0.9651], ["O", 0.8669, 0.0162, 0.7069], ["O", 0.6791, 0.8207, 0.6459], ["O", 0.1814, 0.4515, 0.9189], ["O", 0.3277, 0.1824, 0.6457], ["O", 0.2421, 0.0516, 0.6981], ["Ge", 0.8917, 0.1095, 0.8593], ["O", 0.05, 0.2357, 0.8767], ["Sm", 0.5984, 0.7638, 0.8784], ["Sm", 0.0981, 0.4978, 0.7918], ["O", 0.9676, 0.4648, 0.6464], ["O", 0.5024, 0.0132, 0.9598], ["O", 0.6499, 0.5918, 0.7463]]}, "definitions": "The barrier for holes is the channel's valence edge less the insulator's, and that for electrons is the insulator's conduction edge less the channel's. By our own rule, the glass's valence edge passes over one filled level for every 20 anions, which in oxides usually puts it 0.2 to 0.7 eV under the highest, and with nitrogen can put it further. Its conduction edge passes over up to as many empty levels that are spread over fewer than ten atoms.", "run_times": ["r²SCAN and HSE06 on the channel's crystal in our DFT code (4 atoms): 11 s on 16 vCPUs (Intel Xeon).", "melt, quench and vibrations of the glass with PET-MAD, 6 runs (99 atoms): 1,603 to 1,769 s each on 4 vCPUs (AMD EPYC).", "r²SCAN relaxation of the glass in our DFT code, 6 runs (99 atoms): 178 to 341 s each on 16 vCPUs (AMD EPYC, Intel Xeon).", "levels of the glass in our DFT code, once with HSE06 and twice with dielectric-dependent PBE0, 6 runs (99 atoms): 287 to 642 s each on 16 vCPUs (AMD EPYC, Intel Xeon).", "melt and quench of the insulator on the channel with PET-MAD, 10 runs (287 atoms): 807 to 1,542 s each on 16 vCPUs (AMD EPYC, Intel Xeon).", "r²SCAN relaxation of the stack in our DFT code, 10 runs (377 atoms): 390 to 853 s each on 16 vCPUs (AMD EPYC, Intel Xeon)."]}